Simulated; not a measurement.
{"formula": "SnO2", "space_group": "P4_2/mnm", "property": "the elastic constants, and the bulk, shear and Young's moduli", "method": {"name": "small strains, starting from the crystal as relaxed in vdW-DF3-opt2", "program": "VASP 6.6.1", "run_in": "vdW-DF3-opt2", "as_run": ["VASP strained the relaxed crystal, in vdW-DF3-opt2."], "in_general": "The cell is strained slightly along each independent direction, its atoms are relaxed, and the elastic constants are read from the stresses, in the ground state's own method and magnetic order. The moduli are Hill's means for a dense polycrystal at 0 K. They say how a perfect crystal gives at first, and nothing of when it yields or breaks. Our DFT code, VASP or ABINIT gives the forces and stresses, and our own scripts fit the constants to them. Outside our DFT code they also relax the atoms, and they correct VASP's stress for its cutoff."}, "notes": ["VASP strained the relaxed crystal, in vdW-DF3-opt2."], "caution": "Some of these results are doubtful; see the notes after them.", "values": {"bulk_modulus_in_GPa": 185, "shear_modulus_in_GPa": 86, "Young's_modulus_in_GPa": 225}, "structure": {"cell": {"a": 4.783, "c": 3.229}, "sites": [["Sn", "2a", 0, 0, 0], ["O", "4f", 0.3062, 0.3062, 0]], "relaxed_in": "vdW-DF3-opt2", "starting_structure": "a measured one from the Crystallography Open Database"}, "notes_on_the_results": {"notes": ["Elastic constants in GPa (atoms relaxed under strains of about 1%, x along a and y in the plane of a and b): C₁₁ = 224, C₁₂ = 159, C₁₃ = 136, C₃₃ = 391, C₄₄ = 88.5, C₆₆ = 189.", "A polycrystal, by Hill's mean: bulk modulus 185 GPa, shear modulus 86.5 GPa, Young's modulus 225 GPa, Poisson's ratio 0.30. The crystal is so anisotropic that the mean is only a rough guide, since Reuss's and Voigt's bounds put the shear modulus between 72.6 and 100 GPa."]}, "run_times": {"this_calculation": ["The learned potential PET-OMat, finite-difference Hessian to precondition DFT's relaxation, 4 runs (6 atoms): 9 to 10 s each on 4 vCPUs (AMD EPYC), summing to 39 s.", "VASP, vdW-DF3-opt2 relaxation in a fixed cell for the elastic constants, 4 runs (6 atoms, 648 k-points): from 97 s (2 steps) to 5.9 min (4 steps) on 16 vCPUs (AMD EPYC), summing to 15 min.", "Together these used 4.1 vCPU-hours."]}}